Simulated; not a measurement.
{"formula": "PbTe", "space_group": "Fm-3m", "property": "infrared spectrum", "method": {"name": "r²SCAN+rVV10, from the harmonic vibrations at Γ and the Born charges, with the response to a field in r²SCAN", "program": "dft", "known_error": "In our tests of r²SCAN on 200 measured infrared and Raman lines of 41 crystals, half of the frequencies were within 1.6% and nine in ten within 7%, soft ones worst, but no intensity was compared with a measurement."}, "notes": ["By symmetry, the optical modes are T1u, seen in infrared spectra alone.", "The lines are at their harmonic, transverse frequencies. Stability away from Γ wasn't calculated. Intensities are areas, averaged over directions and for a mole of the formula as it's written. A relative one has the largest as 100. Only the main shares of the kinetic energy are given.", "The remaining notes are on the crystal's structure and ground state.", "The ground state's two gaps alone don't show whether spin–orbit coupling has inverted the bands.", "Without spin–orbit coupling, the gap in r²SCAN+rVV10 of a compound of Pb, Bi or Po can be far wider than the real one, as it is in PbTe and Bi₂Te₃.", "With spin–orbit coupling a gap in r²SCAN+rVV10 is usually too narrow, unless the bands are inverted, so it needn't be nearer the real one than the gap without."], "caution": "Some of these results are doubtful; see the notes after them.", "values": {"infrared_active_lines": 1, "strongest_line_cm-1": 35, "its_intensity_km_per_mol": 1234, "total_intensity_km_per_mol": 1234, "highest_polar_longitudinal_frequency_cm-1": 119, "lines": [{"frequency_cm-1": 35, "symmetry": "T1u", "relative_intensity": 100, "raman_active": false, "kinetic_energy": "Te 62%, Pb 38%"}]}, "measured": ["The measured highest zone-centre phonon that isn't an LO mode is 31.7 cm⁻¹, a transverse optical mode, at 300 K (quoted by Zhang et al., Physical Review B, 2009).", "A measured frequency includes anharmonicity, which a harmonic one leaves out, and a mode that the measurement doesn't see can lie higher.", "Measured: zone-centre LO phonon 114 cm⁻¹ (NaCl type, 300 K).", "Measured: zone-centre LO phonon 114 cm⁻¹ (temperature-independent, neutron scattering and tunneling)."], "structure": {"cell": {"a": 6.49}, "sites": [["Pb", "4a", 0, 0, 0], ["Te", "4b", 0.5, 0.5, 0.5]], "relaxed_in": "r²SCAN+rVV10", "starting_structure": "a calculated one from the Materials Project"}, "ground_state": {"method": "r²SCAN+rVV10", "program": "dft", "energy_above_hull_meV_per_atom": 0, "magnetic_order": "none"}, "notes_on_the_results": {"notes": ["The Born charges, as means over directions and each element's atoms, are 5.77 for Pb and −5.77 for Te. A flat surface's strongest phonon polariton, at which the permittivity is −1, lies at 117 cm⁻¹.", "Spin–orbit coupling more than halves the gap in r²SCAN+rVV10, so these values, which leave it out, may be far off.", "The remaining notes are on the crystal's structure and ground state.", "The crystal's relaxation began in space group Pnma with 8 atoms in the primitive cell, and ended within 0.03 Å of the higher symmetry of space group Fm-3m."]}, "run_times": {"this_property": ["r²SCAN+rVV10 finite-difference Γ-point phonons with their ground state (2 atoms, 7×7×7 k-mesh): 15 s on 4 vCPUs (AMD EPYC).", "r²SCAN+rVV10 finite-difference Γ-point phonons with their ground state (2 atoms, 11×11×11 k-mesh): 7 s on 16 vCPUs (AMD EPYC).", "r²SCAN DFPT permittivity and Born charges with their ground state (2 atoms, 7×7×7 k-mesh, 2,016-point k-mesh for the field's response in a reduced basis): 99 s on 4 vCPUs (AMD EPYC).", "Together these used 9.5 vCPU-minutes."]}}